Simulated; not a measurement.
{"formula": "Ti4Ni15Al", "space_group": "P4/mmm", "property": "relaxed structure and formation energy", "method": {"name": "r²SCAN", "program": "dft", "known_error": "On alloys and other crystals with few anions or none in our tests, it missed measured formation enthalpies by 0.05 eV per atom and volumes by 1.5% on average. Its competing phases and elements may have used any of our builds. Put on one zero, their energies agreed within 0.13 meV per atom in nine of ten, but about one magnetic run in fifty ended in another state."}, "notes": ["A learned potential took the relaxation's first steps, and DFT finished it. No distortion of lower symmetry was looked for, except any that an order of spins or orbitals brings, so the crystal may be unstable against one.", "The hull is built from a list of measured and predicted phases of these elements, in the same method. Most of those were relaxed by a learned potential and then loosely by DFT, which in a few left the potential's cell as it was.", "In our tests the cohesive energies of 22 transition metals missed by 0.4 eV per atom on average, and a compound carries its elements' errors in proportion.", "The states at the Fermi level are averaged over about 0.1 eV.", "A label such as Ti1 counts that element's sites, in the structure's order.", "The formation energy is relative to ω-Ti (lower in r²SCAN than its usual form), ferromagnetic fcc Ni and fcc Al.", "Our list of phases has no other structure of this formula, so none was compared."], "caution": "Some of these results are doubtful; see the notes after them.", "values": {"formation_energy_eV_per_atom": -0.459, "energy_above_hull_meV_per_atom": 2, "cohesive_energy_eV_per_atom": 5.07, "band_gap_eV": 0.0, "states_at_fermi_level_per_eV_per_atom": 0.26, "unenhanced_sommerfeld_coefficient_mJ_per_K2_per_mol_of_atoms": 0.6, "density_g_per_cm3": 8.08, "volume_Å3_per_atom": 11.29, "magnetic_order": "ferromagnetic", "kind_of_order_is_decided_in_this_method": false, "net_moment_μB_per_formula_unit": 0.22, "dimensions_of_bonding": 3, "is_polar": false, "nearest_neighbours_Å": {"Ni–Al": 2.49, "Ni–Ni": 2.49, "Ti–Ni": 2.49}, "neighbours": {"Ti1 and Ti2": "12 Ni at 2.49 to 2.56 Å [cuboctahedron]", "Ni1": "8 Ni at 2.49 Å and 4 Al at 2.52 Å [cuboctahedron]", "Ni2, Ni3, Ni4 and Ni6": "8 Ni at 2.52 Å and 4 Ti at 2.51 to 2.56 Å [cuboctahedron]", "Ni5": "2 Ti at 2.49 Å, 8 Ni (2 at 2.49 and 6 at 2.52 Å) and 2 Al at 2.49 Å [cuboctahedron]", "Al": "12 Ni (8 at 2.49 and 4 at 2.52 Å) [cuboctahedron]"}, "shortest_distances_of_other_pairs_Å": {"Ti–Al": 3.48, "Ti–Ti": 3.57, "Al–Al": 3.57}, "lowest_mixture_of_other_formulas": [{"formula": "TiNi3", "space_group": "P6_3/mmc", "share_of_atoms": 0.6, "formation_energy_eV_per_atom": -0.465, "structure_is_from": "the Materials Project"}, {"formula": "TiNi6Al", "space_group": "P4/mmm", "share_of_atoms": 0.4, "formation_energy_eV_per_atom": -0.454, "structure_is_from": "the Materials Project"}], "energy_above_that_mixture_meV_per_atom": 2}, "structure": {"cell": {"a": 3.566, "c": 17.756}, "sites": [["Ti", "2g", 0, 0, 0.196], ["Ti", "2g", 0, 0, 0.3988], ["Ni", "1c", 0.5, 0.5, 0], ["Ni", "2e", 0, 0.5, 0.5], ["Ni", "2h", 0.5, 0.5, 0.1988], ["Ni", "2h", 0.5, 0.5, 0.3999], ["Ni", "4i", 0, 0.5, 0.0983], ["Ni", "4i", 0, 0.5, 0.2993], ["Al", "1a", 0, 0, 0]], "relaxed_in": "r²SCAN", "before_relaxation": {"source": "a calculated one from the Alexandria database", "space_group": "P4/mmm", "cell": {"a": 3.604, "c": 17.947}, "sites": [["Ti", "2g", 0, 0, 0.1956], ["Ti", "2g", 0, 0, 0.3987], ["Ni", "1c", 0.5, 0.5, 0], ["Ni", "2e", 0, 0.5, 0.5], ["Ni", "2h", 0.5, 0.5, 0.1989], ["Ni", "2h", 0.5, 0.5, 0.4001], ["Ni", "4i", 0, 0.5, 0.0985], ["Ni", "4i", 0, 0.5, 0.2995], ["Al", "1a", 0, 0, 0]]}}, "notes_on_the_results": {"notes": ["The relaxed crystal is itself among the listed phases, one from Alexandria.", "The magnetic order is undecided, since the lowest states are too close to rank with confidence. DFT often gives a metal weak moments that the real one lacks, so this one's may not be real."]}, "run_times": {"relaxation_and_ground_state": ["The learned potential PET-OMat, first guess at the structure, which DFT may not use (20 atoms): 9 s on 4 vCPUs (Intel Xeon).", "r²SCAN single point, 5 runs (20 atoms): from 22 s (144 k-points, light settings) to 66 s (162 k-points, spin-polarised, light settings) on 4 vCPUs (Intel Xeon), summing to 3.6 min.", "r²SCAN single point, 7 runs: from 19 s (20 atoms, 196 k-points, spin-polarised, light settings) to 2.3 min (40 atoms, 72 k-points, spin-polarised, light settings) on 16 vCPUs, summing to 5.7 min.", "r²SCAN relaxation (20 atoms, 256 k-points, spin-polarised, 5 steps): 33 s on 16 vCPUs (Intel Xeon).", "r²SCAN single point with band energies (20 atoms, 1,014 k-points, bands at 124 k-points, spin-polarised): 48 s on 16 vCPUs (AMD EPYC).", "Together these used 2.1 vCPU-hours."]}}